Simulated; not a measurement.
{"formula": "TiPdZn2", "space_group": "F-43m", "property": "Bader charges", "method": {"name": "r²SCAN, with Bader's analysis of the density", "program": "our DFT code", "known_error": "In our tests on over 100 crystals, our DFT code's and VASP's mean charges of an element differed by 0.01 e in the median, and by about 0.3 e at most, in perchlorates, where our DFT code's match a calculation with all the electrons."}, "notes": ["Sites are numbered by element in the order of the structure's list, and are given only where an element's atoms differ by 0.05 e or more.", "A Bader charge is not an oxidation state: in a salt it's usually smaller, and in an alloy it also counts how the atoms share the space.", "Our own script averages the atoms' charges, and gives any maximum of the density on a bond between two like atoms of a non-metal or metalloid to those atoms.", "Electrons between the atoms, as in an electride, count as an atom's unless the density has a maximum there."], "caution": "The crystal's structure or ground state is in some doubt; see the notes after the results.", "structure": {"cell": {"a": 6.142}, "sites": [["Ti", "4a", 0, 0, 0], ["Pd", "4c", 0.25, 0.25, 0.25], ["Zn", "4b", 0.5, 0.5, 0.5], ["Zn", "4d", 0.75, 0.75, 0.75]], "relaxed_in": "r²SCAN", "starting_structure": "a calculated one from the Open Quantum Materials Database"}, "values": {"mean_charges_e": {"Ti": 1.38, "Pd": -1.2, "Zn": -0.09}, "charges_of_unlike_sites_e": {"Zn1": 0.07, "Zn2": -0.25}, "mean_basin_volumes_Å3": {"Ti": 10.3, "Pd": 19.8, "Zn": 13.9}}, "ground_state": {"method": "r²SCAN", "program": "our DFT code", "energy_above_hull_meV_per_atom": 36, "magnetic_order": "none"}, "notes_on_the_results": {"notes": ["The remaining notes are on the crystal's structure and ground state.", "Learned potentials relaxed some other structures of this formula and put them higher, and DFT didn't calculate them, so one may still be lower."]}, "run_times": {"this_property": ["Our DFT code, r²SCAN single point with Bader charges (4 atoms, 15×15×15 k-mesh): 14 s on 4 vCPUs (AMD EPYC)."]}}